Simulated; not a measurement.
{"formula": "SrInMoF6", "space_group": "P-31c", "property": "refractive index and optical absorption", "method": {"name": "r²SCAN+U by independent particles, moved to HSE06's gap, without excitons, local fields, phonons or spin–orbit coupling", "program": "dft", "known_error": "We have no test on magnets, and in our tests on 54 other crystals with direct gaps over 1.2 eV, it missed the refractive index measured below the gap by 3% on average."}, "notes": ["In a magnet one shift for all transitions is crude, and those within an ion's own shell, which colour many such crystals, are missing.", "Spin–orbit coupling, which is left out, may change the gap and this spectrum.", "The onsets share the error of HSE06's gap. In our one test on a magnet of a 4d or 5d metal HSE06's gap was about 2 eV wider than the measured one, and in 44 magnetic insulators of 3d metals it missed by 0.7 eV on average.", "The remaining notes are on the crystal's structure and ground state.", "The gap in r²SCAN+U may be too narrow, but a U on Mo or W can also open a gap in a crystal that is really a metal.", "r²SCAN+U can choose the wrong magnetic order, or give one to a crystal that really has none."], "caution": "The crystal's structure or ground state is in some doubt; see the notes after the results.", "structure": {"cell": {"a": 6.246, "c": 9.881}, "sites": [["Sr", "2c", "1/3", "2/3", 0.25], ["In", "2b", 0, 0, 0], ["Mo", "2d", "2/3", "1/3", 0.25], ["F", "12i", 0.0427, 0.3918, 0.6403]], "relaxed_in": "r²SCAN+U (U = 2.7 eV on Mo)", "starting_structure": "a calculated one from the Alexandria database"}, "values": {"refractive_index_at_long_wavelengths": 1.66, "electronic_permittivity": 2.77, "refractive_index_at_589_nm": 1.71, "birefringence_at_long_wavelengths": 0.006, "birefringence_at_589_nm": 0.005, "abbe_number": 19, "onset_of_direct_absorption_at_1_per_μm_eV": 4.0, "onset_above_band_gap_eV": 0.34, "onset_of_direct_absorption_at_10_per_μm_eV": 4.22, "direct_absorption_at_589_nm_per_μm": 0, "efficiency_of_an_ideal_solar_cell_0.5_μm_thick_by_direct_absorption_percent": 0.0}, "ground_state": {"method": "r²SCAN+U", "program": "dft", "energy_above_hull_meV_per_atom": 120, "magnetic_order": "ferromagnetic", "kind_of_order_is_decided_in_this_method": false}, "notes_on_the_results": {"notes": ["Every transition is moved up by 0.19 eV, which makes the least direct gap 3.96 eV, as in HSE06. The band gap in HSE06 is 3.66 eV, and without a phonon or the flip of a spin nothing is absorbed between the two.", "The transition across r²SCAN+U's least direct gap, at M, is weak: its Kane energy 2|p|²/m is 0.54 eV, as a mean over polarisations (0.81 across c and 0.00 along c). The first transition at that point whose mean Kane energy is 1 eV or more lies 0.75 eV higher.", "The polarisations' onsets lie close together: their spread, from where one reaches 1 per μm to where all do, is 0.07 eV.", "Up to 11 eV, the mean ε₂, smoothed, has peaks of 2.9 at 5.1 eV and 3.0 at 9.0 eV.", "The remaining notes are on the crystal's structure and ground state.", "The lowest calculated mixture of competing phases rests on the fitted energy of Mo, with which that metal's compounds are usually off by 0.1 eV for each of its atoms, and seldom by over 0.3. Alloys and other metal-rich compounds of Mo are left out in r²SCAN+U, and one of them might lower the mixture.", "The magnetic order is undecided, since the lowest states are too close to rank with confidence.", "The gap depends on the order: in r²SCAN+U and on the same k-points, another state, with opposed spins and no net moment, has a gap that is 0.20 eV wider."]}, "run_times": {"this_property": ["HSE06 single point with band energies (18 atoms, 18 k-points, bands at 4 k-points, spin-polarised): 48 s on 16 vCPUs (AMD EPYC).", "PBEsol+U single point (18 atoms, 12 k-points, spin-polarised): 11 s on 4 vCPUs (AMD EPYC).", "HSE06 single point (18 atoms, 18 k-points, spin-polarised): 70 s on 16 vCPUs (AMD EPYC).", "r²SCAN+U single point with independent-particle optics, 2 runs (18 atoms, 144 k-points, spin-polarised): 30 s (1 k-point for the optics, 56 empty bands) and 7.6 min (86 empty bands) on 16 vCPUs (AMD EPYC).", "Together these used 2.7 vCPU-hours."]}}